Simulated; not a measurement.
{"formula": "Ti4O5", "space_group": "I4/m", "property": "band gap and magnetic moments under pressure", "method": {"name": "r²SCAN+U (U = 1.4 eV on Ti), from cells of slightly less and more volume with the shape and atoms relaxed, at 0 K", "program": "dft", "known_error": "In our tests of r²SCAN on nine mostly stiff crystals without moments, the gap's dE/d ln V was on average 1.0 eV from the measured one and its dE/dP 7 meV per GPa, though a soft crystal's error per GPa can be many times that, and those tests say nothing of a magnet's slopes."}, "notes": ["The remaining notes are on the crystal's structure and ground state.", "r²SCAN+U can choose the wrong magnetic order, or give one to a crystal that really has none.", "A U can give moments to a compound with one d electron that really has none, as it does the metal SrVO₃, and VO₂, whose ions really pair."], "caution": "Some of these results are doubtful; see the notes after them.", "structure": {"cell": {"a": 6.704, "c": 4.228}, "sites": [["Ti", "8h", 0.1055, 0.2852, 0], ["O", "2a", 0, 0, 0], ["O", "8h", 0.187, 0.59, 0]], "relaxed_in": "r²SCAN+U (U = 1.4 eV on Ti)", "starting_structure": "a calculated one from the Materials Project"}, "values": {"gap_slope_with_pressure_meV_per_GPa": -19.7, "gap_slope_with_log_volume_eV": 3.54, "least_direct_gap_slope_with_log_volume_eV": -0.1, "log_moment_slope_with_log_volume": 0.99, "hydrostatic_bulk_modulus_GPa": 179}, "ground_state": {"method": "r²SCAN+U", "program": "dft", "energy_above_hull_meV_per_atom": 10, "band_gap_eV": 0.57, "magnetic_order": "antiferromagnetic"}, "notes_on_the_results": {"notes": ["With 2% less and more volume (steps of 0.02 in ln V), and the shape and atoms relaxed, in the same magnetic order, the pressure changes by +3.74 and −3.42 GPa, which is a bulk modulus of 179 GPa. Each 1% of volume changes a by 0.36%, as a mean over directions in its plane, and c by 0.28%.", "The r²SCAN+U gap changes by −73 meV when squeezed and by +69 meV when stretched, so dE/d ln V is 3.54 eV and dE/dP is −19.7 meV per GPa.", "The least direct gap changes by +2 meV when squeezed and by −2 meV when stretched, so its dE/d ln V is −0.10 eV and its dE/dP is 0.5 meV per GPa.", "The integral of the spin density's size, which is 0.53 μB per atom, changes by −2.04% when squeezed and by +1.94% when stretched, so d ln m/d ln V is 0.99.", "A slope of under 1 eV in the volume is within the method's error, so even its sign is unsure.", "The remaining notes are on the crystal's structure and ground state.", "The lowest calculated mixture of competing phases rests on the fitted energy of Ti, with which that metal's compounds are usually off by 0.1 eV for each of its atoms, and seldom by over 0.3. Alloys and other metal-rich compounds of Ti are left out in r²SCAN+U, and one of them might lower the mixture.", "In its magnetic order, a distortion strains the crystal by up to 1.7% and shifts atoms by up to 0.03 Å, which is averaged out in the structure that is given."]}, "run_times": {"this_property": ["r²SCAN+U relaxation in a fixed cell, 7 runs (9 atoms, 384 k-points, spin-polarised): from 44 s (3 steps) to 2.9 min (5 steps) on 16 vCPUs (AMD EPYC), summing to 11 min.", "r²SCAN+U single point with band energies, 3 runs (9 atoms, 384 k-points, spin-polarised): from 16 s (bands at 83 k-points) to 46 s (bands at 106 k-points) on 16 vCPUs, summing to 80 s.", "Together these used 3.2 vCPU-hours."]}}